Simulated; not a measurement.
{"formula": "BeCdGe2P4", "space_group": "I-4", "property": "point defect", "of": {"defect": "interstitial H"}, "method": {"name": "HSE06 supercell at one k-point, with the atoms held where r²SCAN left them after a search in PBEsol, and corrected for its size", "program": "VASP 6.6.1, with our DFT code for the band gap and the permittivities, and pydefect 0.10.1 for the correction"}, "notes": ["Charges from +1 to −3 were calculated, in a supercell of 48 atoms whose images lie 10.1 Å apart. There, at one mean-value k-point, away from Γ, VASP relaxed 16 defect structures with PBEsol, and then, with r²SCAN, the best at each charge that the defect held. A relaxation stops, often at its first step in the second functional, once it is predicted to gain under 4 meV more in the first or 8 meV in the second, and that gain is counted. One that runs out of steps may have up to 50 meV left. The size correction (after Kumagai and Oba) uses a static permittivity of 12.0 to 12.4 by axis.", "Only its likeliest places were calculated, so a lower one may have been missed. Only the nearest neighbours are listed, so longer bonds may be left out.", "The remaining notes are on the crystal's structure and ground state.", "The gap in r²SCAN is typically 20 to 30% too narrow, by our tests."], "structure": {"cell": {"a": 5.444, "c": 10.735}, "sites": [["Be", "2a", 0, 0, 0], ["Cd", "2c", 0, 0.5, 0.25], ["Ge", "2b", 0, 0, 0.5], ["Ge", "2d", 0, 0.5, 0.75], ["P", "8g", 0.2247, 0.2538, 0.8854]], "relaxed_in": "r²SCAN", "starting_structure": "a calculated one from the Open Quantum Materials Database"}, "values": {"host_band_gap_eV": 1.72, "stable_charges": [1, -1], "transition_levels": [{"charges": "+1/-1", "above_valence_band_eV": 1.17, "below_conduction_band_eV": 0.55}]}, "ground_state": {"method": "r²SCAN", "program": "our DFT code", "energy_above_hull_meV_per_atom": 44, "magnetic_order": "none"}, "notes_on_the_results": {"notes": ["VASP then ran HSE06 on four of the defect's structures and on the perfect cell, with the atoms held. Those are the states that were stable in r²SCAN or might become so, and the hybrid hasn't tested any other charge. The valence-band top is the perfect cell's highest level, moved by r²SCAN's step from its k-point to the true top, and the gap of 1.7 eV is HSE06's by our DFT code.", "As the Fermi level rises through the gap, the defect's charge goes from +1 to −1. (+1/−1) lies 1.17 eV above the valence-band top and 0.55 eV below the conduction-band bottom. It takes more than one electron at once (negative U), and there the charge 0 lies 0.43 eV higher.", "Counting from the valence-band top, the study from r²SCAN's energies, in the same gap, has (+1/−1) at 1.13 eV.", "At a charge of +1, it has 1 P at 1.41 Å. At a charge of −1, it has 1 P at 1.42 Å, and one P atom has moved 0.7 Å towards it."], "on_the_method": {"known_error": "This sort of defect wasn't checked systematically, but donors' levels deeper than 0.1 eV were 0.3 eV from measured ones on average, and anion vacancies' 0.5 eV."}}, "run_times": {"this_property": ["Our DFT code, r²SCAN single point (8 atoms, 75 k-points): 9 s on 4 vCPUs (Intel Xeon Platinum 8259CL).", "Our DFT code, HSE06 single point with band energies (8 atoms, 5×5×5 k-mesh, bands at 4 k-points): 77 s on 16 vCPUs (Intel Xeon).", "Our DFT code, r²SCAN single point with band energies (8 atoms, 128 k-points, bands at 4 k-points): 9 s on 4 vCPUs (Intel Xeon).", "Our DFT code, r²SCAN DFPT Γ-point phonons, permittivity and Born charges with their ground state (8 atoms, 5×5×5 k-mesh, further k-points of its own for the field's response): 23 s on 16 vCPUs (AMD EPYC).", "pydefect, finite-size charge corrections, 21 runs: 1 to 3 s each on 4 vCPUs (AMD EPYC), summing to 41 s.", "Its runs, timed or not, include those on the perfect crystal, and the semilocal search for the defect's structures."]}}